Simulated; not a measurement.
{"formula": "Al5P3Se3", "space_group": "Pmm2", "property": "band gap's change with temperature", "method": {"name": "the non-adiabatic theory of Allen, Heine and Cardona, with r²SCAN's electrons and harmonic phonons from displaced atoms in a supercell, and a learned potential's thermal expansion", "program": "VASP 6.6.1, with our DFT code for the Born charges, the electronic permittivity and the expansion's effect on the gap; UPET 0.3.1 for the learned potentials; phonopy 4.13.0 to test the phonons; and our own scripts for the force constants, the longest polar waves, Fröhlich's estimate and the expansion", "known_error": "In our tests on tetrahedral group IV, III–V and II–VI semiconductors, 12 slopes near 300 K were typically 12% off measurement, mostly too gentle, and 15 zero-point shifts 40% off (most against the values in Miglio et al., arXiv:2011.12765), mostly too large in size, but other crystals may err far more: in LiH the method missed nearly all of the gap's measured fall from 0 to 300 K."}, "notes": ["Each shift, and each change of the cell, is from the static crystal, whose atoms are at rest. A band edge's shift is positive upward in energy. The edges' wave vectors are the ground state's, and a real or warm crystal may order its valleys otherwise. Excitons, spin–orbit coupling and the phonons' anharmonicity are left out.", "The thermal expansion is by the quasi-harmonic approximation to first order, in the learned potential PET-OMAD, on a structure that the potential relaxed and DFT didn't. Its strains are put on the cell that is given, and DFT gives their effect on the gap.", "Such potentials' expansions are typically 10 to 20% off measurement, and sometimes far more, and they often err on which axis expands more.", "The phonons were calculated in one supercell, of 66 atoms and with one wave vector for its electrons, and interpolated to a mesh of 20×8×14, with a correction for longer polar waves.", "The interpolation has the atoms' dipoles but not their quadrupoles, which overstates the piezoelectric coupling to sound, and can steepen the gap's fall by a few hundredths of a meV/K.", "Fröhlich's binding, αħω, is what the field of the polar phonons alone would give a carrier at its band edge, and is only for comparison. Its mass is the square of the mean of √m over directions and over the edge's bands, a polar phonon's energy from the edge.", "A band edge's k is in the reciprocal vectors of the cell that is given.", "The gap at 300 K is the ground state's gap plus the shift, so it has that gap's error.", "The remaining notes are on the crystal's structure and ground state.", "The gap in r²SCAN is typically 20 to 30% too narrow, by our tests."], "caution": "Some of these results are doubtful; see the notes after them.", "values": {"slope_at_300_K_meV_per_K": -0.49, "zero_point_shift_meV": -112, "shift_at_300_K_meV": -213, "change_from_0_to_300_K_meV": -101, "band_gap_at_300_K_in_r²SCAN_eV": 1.03, "by_vibrations_at_a_fixed_lattice": {"slope_at_300_K_meV_per_K": -0.51, "zero_point_shift_meV": -121, "shift_at_300_K_meV": -224}, "by_thermal_expansion": {"slope_at_300_K_meV_per_K": 0.02, "zero_point_shift_meV": 8, "shift_at_300_K_meV": 11}, "valence_edge_at_a_fixed_lattice": {"at": "Γ", "slope_at_300_K_meV_per_K": 0.36, "zero_point_shift_meV": 73, "shift_at_300_K_meV": 149}, "conduction_edge_at_a_fixed_lattice": {"at": "the zone-boundary point k = (0.5, 0.5, 0)", "slope_at_300_K_meV_per_K": -0.15, "zero_point_shift_meV": -48, "shift_at_300_K_meV": -75}, "frohlich_coupling": {"hole": 0.93, "electron": 0.5}, "frohlich_binding_meV": {"hole": 44, "electron": 22}, "frohlich_mass_m_e": {"hole": 1.6, "electron": 0.39}, "mean_electronic_permittivity": 6.4, "mean_static_permittivity": 8.8, "mean_polar_phonon_meV": 45, "mean_phonon_meV": 33, "rms_displacement_along_one_axis_pm": {"Al": {"0 K": 5.2, "300 K": 9.1}, "P": {"0 K": 4.8, "300 K": 8.3}, "Se": {"0 K": 4.4, "300 K": 9.8}}, "volume_change_in_a_learned_potential_percent": {"0 K": 0.46, "300 K": 0.59}, "axes_change_at_300_K_in_a_learned_potential_percent": {"a": 0.23, "b": 0.25, "c": 0.11}}, "structure": {"cell": {"a": 3.866, "b": 11.598, "c": 5.53}, "sites": [["Al", "1a", 0, 0, 0], ["Al", "2g", 0, 0.3379, 0.0051], ["Al", "2h", 0.5, 0.1642, 0.4965], ["P", "1c", 0.5, 0, 0.7499], ["P", "2g", 0, 0.1679, 0.2482], ["Se", "1b", 0, 0.5, 0.2512], ["Se", "2h", 0.5, 0.3387, 0.7344]], "relaxed_in": "r²SCAN", "starting_structure": "a calculated one, made by putting other elements into a structure from the Materials Project or the Crystallography Open Database and relaxing it with the learned potential PET-OMat"}, "ground_state": {"method": "r²SCAN", "program": "our DFT code", "energy_above_hull_meV_per_atom": 5, "band_gap_eV": 1.24, "magnetic_order": "none"}, "notes_on_the_results": {"notes": ["A second learned potential, PET-MAD, gives its own expansion, likewise of a structure that it relaxed, which moves the gap by +11 meV at 0 K and +18 meV at 300 K, with a slope of +0.039 meV/K.", "Halving that mesh moves the shifts at 0 and 300 K by 12 and 6 meV, and the slope by 0.10 meV/K, so they are rough.", "In VASP's runs for the vibrations, the gap between the wave vectors of the ground state's edges is 1.23 eV before any shift."]}, "run_times": {"this_property": ["Our DFT code, r²SCAN single point, 8 runs (11 atoms): from 12 s (100 k-points) to 17 s (160 k-points) on 4 vCPUs (AMD EPYC), summing to 2.0 min.", "Our DFT code, r²SCAN DFPT permittivity and Born charges with their ground state (11 atoms, 100 k-points, further k-points of its own for the field's response): 32 s on 16 vCPUs (AMD EPYC).", "The learned potential PET-OMAD, relaxation, and quasi-harmonic phonons in supercells (11-atom unit cell): 93 s on 4 vCPUs (AMD EPYC).", "Our DFT code, r²SCAN single point with band energies, 12 runs (11 atoms, 32 k-points): from 8 s (bands at 4 k-points) to 16 s (bands at 36 k-points) on 4 vCPUs (AMD EPYC), summing to 2.8 min.", "The learned potential PET-MAD, relaxation, and quasi-harmonic phonons in supercells (11-atom unit cell): 2.0 min on 4 vCPUs (AMD EPYC)."]}}